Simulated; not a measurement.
{"formula": "SrPd(SeO3)2", "space_group": "C2/c", "property": "electric field gradients and quadrupole couplings", "method": {"name": "r²SCAN", "program": "dft", "known_error": "In our tests on 74 crystals, 83 quadrupole couplings of various elements lay typically 10% from the measured ones, and within 25% four times in five, though small ones can be far off."}, "notes": ["The gradients are for atoms at rest. Vzz is the tensor's principal value of largest size. A coupling is the size of eQVzz/h, for the isotope's tabulated quadrupole moment Q (Stone, IAEA, INDC(NDS)-0833, 2021). A site's number counts its element's sites in the structure's order.", "The remaining notes are on the crystal's structure and ground state.", "In our tests on compounds of Rh, Ir, Pd, Pt or Au with oxygen or a halogen, the gap in r²SCAN was typically 30 to 50% narrower than HSE06's, which may itself be too wide."], "caution": "Some of these results are doubtful; see the notes after them.", "values": {"sites": {"Sr": {"Vzz_1e21_V_per_m2": 2.31, "asymmetry": 0.42, "isotope": "87Sr", "quadrupole_coupling_size_MHz": 17.0, "highest_NQR_line_MHz": 2.8}, "Pd": {"Vzz_1e21_V_per_m2": null}, "Se": {"Vzz_1e21_V_per_m2": -34.5, "asymmetry": 0.15}, "O1": {"Vzz_1e21_V_per_m2": 12.6, "asymmetry": 0.78, "Vzz_axis": "towards a neighbouring Se", "isotope": "17O", "quadrupole_coupling_size_MHz": 7.78, "highest_NQR_line_MHz": 2.13}, "O2": {"Vzz_1e21_V_per_m2": 12.0, "asymmetry": 0.88, "Vzz_axis": "at 13° to its shortest bond (to Se)", "isotope": "17O", "quadrupole_coupling_size_MHz": 7.41, "highest_NQR_line_MHz": 2.0}, "O3": {"Vzz_1e21_V_per_m2": 14.1, "asymmetry": 0.12, "Vzz_axis": "towards a neighbouring Se", "isotope": "17O", "quadrupole_coupling_size_MHz": 8.71, "highest_NQR_line_MHz": 2.61}}}, "structure": {"cell": {"a": 8.161, "b": 5.187, "c": 15.038, "beta": 91.53}, "sites": [["Sr", "4e", 0, 0.0587, 0.25], ["Pd", "4a", 0, 0, 0], ["Se", "8f", 0.1423, 0.4924, 0.0946], ["O", "8f", 0.0484, 0.2122, 0.6099], ["O", "8f", 0.0325, 0.2977, 0.4147], ["O", "8f", 0.2005, 0.4278, 0.1993]], "relaxed_in": "r²SCAN", "starting_structure": "a guess, made by putting other elements into another crystal's structure, and relaxing or resizing it with learned potentials"}, "ground_state": {"method": "r²SCAN", "program": "dft", "energy_above_hull_meV_per_atom": 0, "magnetic_order": "none"}, "notes_on_the_results": {"notes": ["In 10²¹ V/m², Vzz comes out as −16.8 (asymmetry 0.13) at Pd. That isn't given as a value, since it's what is left of large parts that cancel, on which our codes have disagreed.", "By Löwdin's projections, O1's p orbital along the axis of Vzz holds 1.41 electrons, and the two across it 1.76 each on average; O2's p orbital along the axis of Vzz holds 1.42 electrons, and the two across it 1.75 each on average; O3's p orbital along the axis of Vzz holds 1.39 electrons, and the two across it 1.77 each on average. These counts move charge from anions to cations, so they compare only between sites with like neighbours, and to about 0.03 electron. In our tests such counts followed large changes of a gradient, but not always those of about 10%.", "Where the asymmetry is near 1, Vzz's sign and axis say little."]}, "run_times": {"this_property": ["r²SCAN single point with electric field gradients (20 atoms, 128 k-points): 9 s on 16 vCPUs (AMD EPYC).", "r²SCAN single point (20 atoms, 128 k-points): 11 s on 16 vCPUs (AMD EPYC).", "Together these used 5.3 vCPU-minutes."]}}